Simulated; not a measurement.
{"formula": "Na2FeGeF6", "space_group": "P1", "property": "Bader charges", "method": {"name": "r²SCAN+U (U = 2.5 eV on Fe), with Bader's analysis of the density", "program": "our DFT code", "known_error": "In our tests on over 100 crystals, our DFT code's and VASP's mean charges of an element differed by 0.01 e in the median, and by about 0.3 e at most, in perchlorates, where our DFT code's match a calculation with all the electrons."}, "notes": ["A Bader charge is not an oxidation state: in a salt it's usually smaller, and in an alloy it also counts how the atoms share the space.", "Our own script averages the atoms' charges, and gives any maximum of the density on a bond between two like atoms of a non-metal or metalloid to those atoms.", "The remaining notes are on the crystal's structure and ground state.", "In our tests on five chlorides and bromides, the gap in r²SCAN with a U was up to 1.5 eV too narrow. We have tested no fluoride, whose gap may be several eV too narrow.", "r²SCAN+U can choose the wrong magnetic order, or give one to a crystal that really has none.", "With a U, an order of the d orbitals can distort a crystal far more than it really does."], "caution": "The crystal's structure or ground state is in some doubt; see the notes after the results.", "structure": {"cell": {"a": 5.631, "b": 5.669, "c": 5.778, "alpha": 62.25, "beta": 61.38, "gamma": 60.63}, "sites": [["Na", "1a", 0, 0, 0], ["Na", "1a", 0.487, 0.5, 0.5069], ["Fe", "1a", 0.7041, 0.7114, 0.8671], ["Ge", "1a", 0.2052, 0.2119, 0.3556], ["F", "1a", 0.0664, 0.8553, 0.6396], ["F", "1a", 0.3336, 0.6058, 0.1452], ["F", "1a", 0.4299, 0.0784, 0.6726], ["F", "1a", 0.6112, 0.8914, 0.1451], ["F", "1a", 0.8287, 0.4404, 0.6625], ["F", "1a", 0.9169, 0.3359, 0.1578]], "relaxed_in": "r²SCAN+U (U = 2.5 eV on Fe)", "starting_structure": "a calculated one from the Alexandria database"}, "values": {"mean_charges_e": {"Na": 0.9, "Fe": 1.59, "Ge": 1.55, "F": -0.82}, "mean_basin_volumes_Å3": {"Na": 8.3, "Fe": 10.1, "Ge": 14.7, "F": 15.5}}, "ground_state": {"method": "r²SCAN+U", "program": "our DFT code", "energy_above_hull_meV_per_atom": 150, "magnetic_order": "antiferromagnetic"}, "notes_on_the_results": {"notes": ["The remaining notes are on the crystal's structure and ground state.", "The crystal's relaxation began in space group R3 with 10 atoms in the primitive cell, and didn't keep that symmetry."]}, "run_times": {"this_property": ["Our DFT code, r²SCAN+U single point with Bader charges (20 atoms, 180 k-points, spin-polarised): 4.1 min on 16 vCPUs (Intel Xeon)."]}}